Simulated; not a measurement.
{"material": "amorphous Al₂Zr₂O₇ on 3C-SiC", "family": "amorphous insulators on silicon, germanium and other cubic channels", "design": {"channel": "3C-SiC", "host": "Al", "guest": "Zr", "share": 0.5, "nitrogen": 0}, "what": "one periodic stack of amorphous Al₂Zr₂O₇ and 3C-SiC(001), with two interfaces", "formula": "Al16Zr16C60O76Si70", "method": "A stack is periodic, with two abrupt interfaces on 3C-SiC(001), and has no native oxide, interlayer, hydrogen or fixed charge. Both of the channel's faces end in Si. The insulator has just enough extra anions to take the electrons of the faces' cut bonds. The insulator was melted and quenched between the faces by the learned potential PET-MAD, with every mass set to 25 u, under restraints that keep the channel whole, its back bonds free of anions, the anions apart and the film unpolarised. Then r²SCAN relaxed it for up to about eight steps at one k-point, with the channel's inner planes held, and lined up the two sides by the potentials at their atoms. The insulator's edges are medians over 6 cells of the glass alone, which PET-MAD quenched and r²SCAN relaxed. They are from PBE0 with 1/ε∞ of exact exchange, in one snapshot of PET-MAD's zero-point and 300 K vibrations. The channel's edges are HSE06's at r²SCAN's lattice, with the valence edge raised as spin–orbit coupling raises r²SCAN's. The code is our DFT code, but for the channel's lattice and spin–orbit shift and the glass's ε∞, which are VASP's.", "check_against_measurements": {"summary": "This method failed its check, against internal photoemission from one group on 12 channels and photoemission from seven groups on silicon. Between channels, a change in the insulator's conduction edge over the channel's valence edge was 0.68 eV off (root mean square), where 0.5 was allowed and predicting no change gives 0.70. A change of insulator was 0.69 eV off for electrons, against 0.64, and 0.87 for holes, against 0.92. Without silica, both were about twice as far off as predicting no change. Against internal photoemission, the conduction edges of insulators other than silica lay 0.5 eV too low on silicon, on average, and 0.5 eV too high on germanium. Barriers for holes were 0.7 eV too high on average, and Al₂O₃'s and HfO₂'s on silicon 0.9 to 2.3 eV too high. Nine of the alloy channels weren't compared, SiGe among them. The channel's gap, which the barrier for electrons subtracts, is unchecked, as are the density, the permittivity and the bonds.", "properties": {}}, "caveats": ["The potential feels no long-range field, and it sets where the ions near the interface end up, and so the interface's dipole. Melting eight pairs again in r²SCAN moved their mean barriers by up to 0.7 eV, and the standard errors leave that out.", "A stack has a gap if r²SCAN gives it over 0.3 eV at its one k-point. The others are averaged in, and the mean is unsound if they are the majority.", "By our own rule, a cell is partly crystallised if its cations' strongest Bragg peak is over half a perfect crystal's. Glassy ones have 0.15 to 0.4 of it, and some lie between.", "The hybrid's gaps of these glasses can miss those of real films by about 2 eV either way. Silica's is 9.9 eV against a measured 8.9 (Afanas'ev and Stesmans, 2000)."], "this_stack": {"electron_barrier_ev": 2.034, "hole_barrier_ev": 2.077, "r2scan_gap_at_one_k_point_ev": 2.625}, "mean_of_all_stacks": {"electron_barrier_ev": 2.325, "hole_barrier_ev": 1.788, "percent_with_a_gap": 100.0}, "partly_crystallised": false, "strongest_bragg_peak_of_the_cations": 0.312, "mean_atom_of_the_channel_faces": {"bonds_to_insulator_anions": 2.0, "bonds_to_insulator_cations": 0.0, "bonds_along_the_face": 0.0, "share_with_under_four_bonds": 0.0}, "largest_force_left_ev_angstrom": 0.085, "quench_ps": 13.8, "structure_from_learned_potential": {"lattice_angstrom": [[8.708, 4.354, 0.0], [-4.354, 8.708, 0.0], [0.0, 0.0, 29.5]], "sites_fractional": [["Si", 0.9732, 0.0005, 0.4485], ["Si", 0.329, 0.1085, 0.4488], ["Si", 0.2265, 0.427, 0.4518], ["Si", 0.5132, 0.5025, 0.4375], ["Si", 0.4225, 0.8006, 0.4438], ["Si", 0.6998, 0.8975, 0.4361], ["Si", 0.6076, 0.2032, 0.4317], ["Si", 0.8804, 0.2938, 0.4427], ["Si", 0.7883, 0.593, 0.4375], ["Si", 0.0664, 0.699, 0.4498], ["C", 0.2516, 0.2547, 0.4135], ["C", 0.356, 0.9525, 0.4099], ["C", 0.4554, 0.654, 0.4044], ["C", 0.5526, 0.3533, 0.4005], ["C", 0.6488, 0.0465, 0.4011], ["C", 0.7469, 0.747, 0.4024], ["C", 0.8476, 0.4446, 0.404], ["C", 0.9457, 0.1483, 0.4072], ["C", 0.0446, 0.8535, 0.4105], ["C", 0.152, 0.558, 0.4108], ["Si", 0.1004, 0.2004, 0.3725], ["Si", 0.1979, 0.9008, 0.3723], ["Si", 0.2982, 0.6038, 0.3702], ["Si", 0.3959, 0.3011, 0.369], ["Si", 0.4969, 0.9985, 0.3674], ["Si", 0.5998, 0.7001, 0.3664], ["Si", 0.7029, 0.4005, 0.3659], ["Si", 0.8034, 0.0997, 0.3672], ["Si", 0.9021, 0.8008, 0.3688], ["Si", 0.0034, 0.4993, 0.3705], ["C", 0.15, 0.05, 0.3321], ["C", 0.45, 0.15, 0.3321], ["C", 0.35, 0.45, 0.3321], ["C", 0.65, 0.55, 0.3321], ["C", 0.55, 0.85, 0.3321], ["C", 0.85, 0.95, 0.3321], ["C", 0.75, 0.25, 0.3321], ["C", 0.05, 0.35, 0.3321], ["C", 0.95, 0.65, 0.3321], ["C", 0.25, 0.75, 0.3321], ["Si", 0.0, 0.0, 0.2952], ["Si", 0.3, 0.1, 0.2952], ["Si", 0.2, 0.4, 0.2952], ["Si", 0.5, 0.5, 0.2952], ["Si", 0.4, 0.8, 0.2952], ["Si", 0.7, 0.9, 0.2952], ["Si", 0.6, 0.2, 0.2952], ["Si", 0.9, 0.3, 0.2952], ["Si", 0.8, 0.6, 0.2952], ["Si", 0.1, 0.7, 0.2952], ["C", 0.25, 0.25, 0.2583], ["C", 0.35, 0.95, 0.2583], ["C", 0.45, 0.65, 0.2583], ["C", 0.55, 0.35, 0.2583], ["C", 0.65, 0.05, 0.2583], ["C", 0.75, 0.75, 0.2583], ["C", 0.85, 0.45, 0.2583], ["C", 0.95, 0.15, 0.2583], ["C", 0.05, 0.85, 0.2583], ["C", 0.15, 0.55, 0.2583], ["Si", 0.1, 0.2, 0.2214], ["Si", 0.2, 0.9, 0.2214], ["Si", 0.3, 0.6, 0.2214], ["Si", 0.4, 0.3, 0.2214], ["Si", 0.5, 1.0, 0.2214], ["Si", 0.6, 0.7, 0.2214], ["Si", 0.7, 0.4, 0.2214], ["Si", 0.8, 0.1, 0.2214], ["Si", 0.9, 0.8, 0.2214], ["Si", 1.0, 0.5, 0.2214], ["C", 0.15, 0.05, 0.1845], ["C", 0.45, 0.15, 0.1845], ["C", 0.35, 0.45, 0.1845], ["C", 0.65, 0.55, 0.1845], ["C", 0.55, 0.85, 0.1845], ["C", 0.85, 0.95, 0.1845], ["C", 0.75, 0.25, 0.1845], ["C", 0.05, 0.35, 0.1845], ["C", 0.95, 0.65, 0.1845], ["C", 0.25, 0.75, 0.1845], ["Si", 0.0, 0.0, 0.1476], ["Si", 0.3, 0.1, 0.1476], ["Si", 0.2, 0.4, 0.1476], ["Si", 0.5, 0.5, 0.1476], ["Si", 0.4, 0.8, 0.1476], ["Si", 0.7, 0.9, 0.1476], ["Si", 0.6, 0.2, 0.1476], ["Si", 0.9, 0.3, 0.1476], ["Si", 0.8, 0.6, 0.1476], ["Si", 0.1, 0.7, 0.1476], ["C", 0.25, 0.25, 0.1107], ["C", 0.35, 0.95, 0.1107], ["C", 0.45, 0.65, 0.1107], ["C", 0.55, 0.35, 0.1107], ["C", 0.65, 0.05, 0.1107], ["C", 0.75, 0.75, 0.1107], ["C", 0.85, 0.45, 0.1107], ["C", 0.95, 0.15, 0.1107], ["C", 0.05, 0.85, 0.1107], ["C", 0.15, 0.55, 0.1107], ["Si", 0.1009, 0.1978, 0.0749], ["Si", 0.1997, 0.8995, 0.0752], ["Si", 0.2997, 0.6018, 0.0742], ["Si", 0.4032, 0.3048, 0.0725], ["Si", 0.4998, 0.0051, 0.075], ["Si", 0.5972, 0.6998, 0.0737], ["Si", 0.6983, 0.4008, 0.0694], ["Si", 0.8012, 0.101, 0.073], ["Si", 0.9004, 0.7936, 0.0744], ["Si", 0.9969, 0.4956, 0.0727], ["C", 0.1515, 0.0471, 0.0384], ["C", 0.4548, 0.1538, 0.0358], ["C", 0.3503, 0.457, 0.0356], ["C", 0.6395, 0.5538, 0.0323], ["C", 0.5474, 0.8556, 0.04], ["C", 0.8534, 0.9445, 0.0398], ["C", 0.7539, 0.2496, 0.0295], ["C", 0.0517, 0.3433, 0.0373], ["C", 0.9438, 0.6422, 0.0339], ["C", 0.247, 0.7526, 0.0379], ["Si", 0.0051, 0.9803, 0.0034], ["Si", 0.2992, 0.1062, 0.0032], ["Si", 0.1999, 0.4005, 0.0021], ["Si", 0.4764, 0.5351, 0.9924], ["Si", 0.3941, 0.822, 0.0038], ["Si", 0.7015, 0.8977, 0.0056], ["Si", 0.6039, 0.1767, 0.993], ["Si", 0.9248, 0.2689, 0.9952], ["Si", 0.7822, 0.6158, 0.9949], ["Si", 0.1008, 0.6931, 0.0011], ["O", 0.7702, 0.5279, 0.9485], ["O", 0.2865, 0.23, 0.714], ["O", 0.8459, 0.3337, 0.8671], ["O", 0.5378, 0.6148, 0.7726], ["O", 0.4685, 0.1549, 0.8609], ["O", 0.2156, 0.1566, 0.7984], ["O", 0.443, 0.6935, 0.9738], ["Zr", 0.058, 0.8893, 0.7453], ["Al", 0.8718, 0.6683, 0.5803], ["O", 0.6502, 0.5484, 0.4663], ["Zr", 0.8584, 0.1282, 0.8516], ["O", 0.5232, 0.5264, 0.6816], ["Zr", 0.7331, 0.4, 0.6015], ["O", 0.9566, 0.1129, 0.9741], ["O", 0.4169, 0.2442, 0.5641], ["O", 0.751, 0.6106, 0.6234], ["O", 0.0827, 0.7561, 0.8092], ["O", 0.0433, 0.7252, 0.6009], ["O", 0.5582, 0.0211, 0.5501], ["O", 0.9188, 0.6345, 0.4671], ["O", 0.6059, 0.7657, 0.6999], ["Al", 0.696, 0.9096, 0.676], ["O", 0.1794, 0.9406, 0.5711], ["Zr", 0.5447, 0.6755, 0.6272], ["O", 0.327, 0.6088, 0.8321], ["O", 0.0557, 0.1534, 0.8774], ["O", 0.8348, 0.5462, 0.7211], ["O", 0.5446, 0.212, 0.6542], ["Zr", 0.0681, 0.9306, 0.6354], ["O", 0.5716, 0.8548, 0.4712], ["Al", 0.4529, 0.3269, 0.9069], ["O", 0.0819, 0.4404, 0.816], ["O", 0.3891, 0.4482, 0.4683], ["O", 0.973, 0.5695, 0.8846], ["O", 0.7319, 0.9964, 0.8799], ["O", 0.6256, 0.7015, 0.8738], ["O", 0.0368, 0.3196, 0.7212], ["Al", 0.0012, 0.6031, 0.826], ["O", 0.3485, 0.7405, 0.4865], ["Al", 0.9269, 0.4314, 0.6901], ["Al", 0.5551, 0.2521, 0.8197], ["O", 0.0299, 0.0547, 0.4951], ["O", 0.2615, 0.0628, 0.6423], ["O", 0.8216, 0.3063, 0.6602], ["O", 0.9638, 0.3248, 0.4862], ["O", 0.5605, 0.4105, 0.8566], ["O", 0.8224, 0.6072, 0.8145], ["O", 0.5623, 0.9131, 0.6345], ["Zr", 0.3928, 0.677, 0.7212], ["O", 0.6441, 0.8866, 0.7934], ["O", 0.6981, 0.1653, 0.8002], ["Al", 0.1628, 0.6124, 0.6344], ["O", 0.7544, 0.7709, 0.5509], ["O", 0.2495, 0.5568, 0.5809], ["O", 0.8498, 0.9389, 0.6449], ["Al", 0.6005, 0.8486, 0.5384], ["O", 0.285, 0.0658, 0.4982], ["Al", 0.3669, 0.4101, 0.5849], ["Zr", 0.2596, 0.1088, 0.8583], ["O", 0.5581, 0.236, 0.9451], ["O", 0.1031, 0.7568, 0.4995], ["O", 0.1324, 0.2586, 0.562], ["O", 0.3186, 0.3624, 0.6408], ["Zr", 0.7327, 0.6789, 0.7554], ["O", 0.7473, 0.7692, 0.9746], ["O", 0.9693, 0.353, 0.9503], ["Zr", 0.0561, 0.3709, 0.8899], ["O", 0.0539, 0.8397, 0.9751], ["O", 0.4883, 0.1687, 0.4693], ["O", 0.6577, 0.0263, 0.9751], ["O", 0.2489, 0.2509, 0.9765], ["O", 0.0008, 0.1368, 0.6272], ["Zr", 0.4515, 0.3439, 0.6972], ["O", 0.9058, 0.4866, 0.5651], ["O", 0.3411, 0.9042, 0.8505], ["O", 0.3285, 0.6916, 0.6534], ["Al", 0.4612, 0.5107, 0.8139], ["O", 0.0308, 0.0506, 0.7032], ["Zr", 0.4506, 0.0779, 0.6149], ["O", 0.8545, 0.8435, 0.7404], ["Al", 0.8712, 0.1167, 0.6714], ["O", 0.2734, 0.3127, 0.887], ["O", 0.0637, 0.4725, 0.6528], ["Al", 0.761, 0.0099, 0.7676], ["O", 0.4519, 0.3465, 0.7805], ["Al", 0.5538, 0.1886, 0.5294], ["Zr", 0.2464, 0.7487, 0.5463], ["O", 0.4619, 0.7618, 0.5667], ["O", 0.8247, 0.9422, 0.4674], ["Al", 0.0387, 0.39, 0.5346], ["O", 0.9254, 0.0315, 0.7952], ["O", 0.0967, 0.7909, 0.687], ["O", 0.4546, 0.466, 0.9441], ["O", 0.5336, 0.4876, 0.5916], ["Al", 0.2657, 0.7683, 0.8172], ["Zr", 0.5771, 0.8877, 0.8564], ["Zr", 0.7552, 0.5361, 0.8813], ["O", 0.1641, 0.4692, 0.5002], ["Al", 0.1495, 0.0941, 0.5364], ["O", 0.2852, 0.8175, 0.7583], ["Zr", 0.1904, 0.341, 0.7662], ["Zr", 0.1526, 0.2465, 0.6594], ["O", 0.73, 0.0615, 0.7099], ["O", 0.7326, 0.242, 0.4642], ["O", 0.3461, 0.9638, 0.9747], ["O", 0.6928, 0.2739, 0.5538], ["O", 0.2893, 0.5044, 0.7331], ["O", 0.1549, 0.5477, 0.9746]]}, "structure_after_r2scan": {"lattice_angstrom": [[8.708, 4.354, 0.0], [-4.354, 8.708, 0.0], [0.0, 0.0, 29.5]], "sites_fractional": [["Si", 0.9748, 0.9994, 0.447], ["Si", 0.3302, 0.1068, 0.4492], ["Si", 0.2217, 0.4275, 0.4536], ["Si", 0.5125, 0.5014, 0.4379], ["Si", 0.4228, 0.7981, 0.4442], ["Si", 0.7012, 0.8975, 0.4365], ["Si", 0.6141, 0.205, 0.4336], ["Si", 0.8881, 0.2951, 0.4408], ["Si", 0.7884, 0.5933, 0.4375], ["Si", 0.0655, 0.7, 0.4484], ["C", 0.2527, 0.2535, 0.4142], ["C", 0.3568, 0.951, 0.4105], ["C", 0.4552, 0.6528, 0.4045], ["C", 0.5544, 0.3521, 0.4014], ["C", 0.65, 0.0477, 0.402], ["C", 0.7468, 0.7473, 0.4025], ["C", 0.8479, 0.4459, 0.4036], ["C", 0.9469, 0.1474, 0.4061], ["C", 0.0441, 0.8531, 0.4095], ["C", 0.1506, 0.5572, 0.4113], ["Si", 0.102, 0.1997, 0.3723], ["Si", 0.1985, 0.9004, 0.3722], ["Si", 0.2981, 0.6029, 0.3705], ["Si", 0.3971, 0.3009, 0.3698], ["Si", 0.4981, 0.9991, 0.3679], ["Si", 0.5995, 0.7, 0.3666], ["Si", 0.7028, 0.4003, 0.3661], ["Si", 0.8031, 0.0996, 0.3672], ["Si", 0.9013, 0.8007, 0.3687], ["Si", 0.0031, 0.4998, 0.3704], ["C", 0.15, 0.05, 0.3321], ["C", 0.45, 0.15, 0.3321], ["C", 0.35, 0.45, 0.3321], ["C", 0.65, 0.55, 0.3321], ["C", 0.55, 0.85, 0.3321], ["C", 0.85, 0.95, 0.3321], ["C", 0.75, 0.25, 0.3321], ["C", 0.05, 0.35, 0.3321], ["C", 0.95, 0.65, 0.3321], ["C", 0.25, 0.75, 0.3321], ["Si", 0.0, 0.0, 0.2952], ["Si", 0.3, 0.1, 0.2952], ["Si", 0.2, 0.4, 0.2952], ["Si", 0.5, 0.5, 0.2952], ["Si", 0.4, 0.8, 0.2952], ["Si", 0.7, 0.9, 0.2952], ["Si", 0.6, 0.2, 0.2952], ["Si", 0.9, 0.3, 0.2952], ["Si", 0.8, 0.6, 0.2952], ["Si", 0.1, 0.7, 0.2952], ["C", 0.25, 0.25, 0.2583], ["C", 0.35, 0.95, 0.2583], ["C", 0.45, 0.65, 0.2583], ["C", 0.55, 0.35, 0.2583], ["C", 0.65, 0.05, 0.2583], ["C", 0.75, 0.75, 0.2583], ["C", 0.85, 0.45, 0.2583], ["C", 0.95, 0.15, 0.2583], ["C", 0.05, 0.85, 0.2583], ["C", 0.15, 0.55, 0.2583], ["Si", 0.1, 0.2, 0.2214], ["Si", 0.2, 0.9, 0.2214], ["Si", 0.3, 0.6, 0.2214], ["Si", 0.4, 0.3, 0.2214], ["Si", 0.5, 1.0, 0.2214], ["Si", 0.6, 0.7, 0.2214], ["Si", 0.7, 0.4, 0.2214], ["Si", 0.8, 0.1, 0.2214], ["Si", 0.9, 0.8, 0.2214], ["Si", 1.0, 0.5, 0.2214], ["C", 0.15, 0.05, 0.1845], ["C", 0.45, 0.15, 0.1845], ["C", 0.35, 0.45, 0.1845], ["C", 0.65, 0.55, 0.1845], ["C", 0.55, 0.85, 0.1845], ["C", 0.85, 0.95, 0.1845], ["C", 0.75, 0.25, 0.1845], ["C", 0.05, 0.35, 0.1845], ["C", 0.95, 0.65, 0.1845], ["C", 0.25, 0.75, 0.1845], ["Si", 0.0, 0.0, 0.1476], ["Si", 0.3, 0.1, 0.1476], ["Si", 0.2, 0.4, 0.1476], ["Si", 0.5, 0.5, 0.1476], ["Si", 0.4, 0.8, 0.1476], ["Si", 0.7, 0.9, 0.1476], ["Si", 0.6, 0.2, 0.1476], ["Si", 0.9, 0.3, 0.1476], ["Si", 0.8, 0.6, 0.1476], ["Si", 0.1, 0.7, 0.1476], ["C", 0.25, 0.25, 0.1107], ["C", 0.35, 0.95, 0.1107], ["C", 0.45, 0.65, 0.1107], ["C", 0.55, 0.35, 0.1107], ["C", 0.65, 0.05, 0.1107], ["C", 0.75, 0.75, 0.1107], ["C", 0.85, 0.45, 0.1107], ["C", 0.95, 0.15, 0.1107], ["C", 0.05, 0.85, 0.1107], ["C", 0.15, 0.55, 0.1107], ["Si", 0.1008, 0.198, 0.0748], ["Si", 0.1996, 0.9001, 0.0753], ["Si", 0.2998, 0.6019, 0.0741], ["Si", 0.4034, 0.3044, 0.0724], ["Si", 0.5001, 0.0047, 0.0749], ["Si", 0.5973, 0.6998, 0.0737], ["Si", 0.6986, 0.4004, 0.0694], ["Si", 0.8016, 0.1003, 0.0727], ["Si", 0.9004, 0.7936, 0.0745], ["Si", 0.9971, 0.4957, 0.0729], ["C", 0.1511, 0.0475, 0.0384], ["C", 0.4551, 0.1533, 0.0359], ["C", 0.3506, 0.4566, 0.0357], ["C", 0.6404, 0.5534, 0.0327], ["C", 0.5475, 0.855, 0.0401], ["C", 0.8532, 0.9434, 0.0399], ["C", 0.7544, 0.2496, 0.0293], ["C", 0.0511, 0.3437, 0.0377], ["C", 0.9443, 0.6427, 0.0346], ["C", 0.247, 0.7534, 0.0384], ["Si", 0.0046, 0.9798, 0.0038], ["Si", 0.2991, 0.1061, 0.0034], ["Si", 0.1985, 0.4015, 0.0026], ["Si", 0.4783, 0.5359, 0.9938], ["Si", 0.3937, 0.8217, 0.0043], ["Si", 0.7018, 0.8957, 0.0058], ["Si", 0.6051, 0.1748, 0.9936], ["Si", 0.9265, 0.2687, 0.9954], ["Si", 0.7848, 0.614, 0.996], ["Si", 0.1008, 0.6943, 0.0019], ["O", 0.7826, 0.5204, 0.9506], ["O", 0.2943, 0.1987, 0.715], ["O", 0.861, 0.3003, 0.8695], ["O", 0.5506, 0.5855, 0.7744], ["O", 0.4923, 0.0913, 0.8527], ["O", 0.2296, 0.1266, 0.7991], ["O", 0.4412, 0.6925, 0.9745], ["Zr", 0.0722, 0.8553, 0.7442], ["Al", 0.869, 0.6473, 0.5806], ["O", 0.6503, 0.5483, 0.4662], ["Zr", 0.8794, 0.0946, 0.8523], ["O", 0.5355, 0.4963, 0.6832], ["Zr", 0.7359, 0.3764, 0.6014], ["O", 0.9551, 0.1116, 0.9746], ["O", 0.4135, 0.225, 0.568], ["O", 0.7562, 0.5855, 0.6249], ["O", 0.0923, 0.7193, 0.8086], ["O", 0.0411, 0.7049, 0.5991], ["O", 0.5515, 0.0002, 0.5515], ["O", 0.9188, 0.6352, 0.4672], ["O", 0.6168, 0.7394, 0.7012], ["Al", 0.7031, 0.8846, 0.6766], ["O", 0.1778, 0.9213, 0.5697], ["Zr", 0.549, 0.654, 0.6275], ["O", 0.3368, 0.5689, 0.8316], ["O", 0.0756, 0.1243, 0.8784], ["O", 0.8452, 0.5162, 0.7233], ["O", 0.5501, 0.182, 0.6562], ["Zr", 0.0708, 0.9094, 0.6334], ["O", 0.5738, 0.851, 0.4715], ["Al", 0.4599, 0.3297, 0.9095], ["O", 0.089, 0.4053, 0.8167], ["O", 0.3868, 0.4481, 0.4682], ["O", 0.9851, 0.5401, 0.8843], ["O", 0.7515, 0.9637, 0.8797], ["O", 0.6404, 0.6737, 0.8736], ["O", 0.0417, 0.2871, 0.7207], ["Al", 0.0095, 0.5691, 0.8257], ["O", 0.3557, 0.7374, 0.4883], ["Al", 0.9329, 0.4042, 0.6903], ["Al", 0.5764, 0.2155, 0.8203], ["O", 0.038, 0.0515, 0.4928], ["O", 0.265, 0.036, 0.6423], ["O", 0.8255, 0.282, 0.66], ["O", 0.9928, 0.3292, 0.4795], ["O", 0.5693, 0.3764, 0.858], ["O", 0.831, 0.574, 0.8155], ["O", 0.5686, 0.8876, 0.6358], ["Zr", 0.4076, 0.6439, 0.7228], ["O", 0.6619, 0.858, 0.7932], ["O", 0.7262, 0.1375, 0.801], ["Al", 0.161, 0.6032, 0.6396], ["O", 0.7434, 0.7475, 0.5534], ["O", 0.251, 0.5395, 0.5861], ["O", 0.8539, 0.9179, 0.6442], ["Al", 0.5916, 0.8277, 0.5386], ["O", 0.2928, 0.0644, 0.4993], ["Al", 0.3677, 0.3928, 0.5888], ["Zr", 0.282, 0.073, 0.858], ["O", 0.5604, 0.2302, 0.9448], ["O", 0.1083, 0.7584, 0.4972], ["O", 0.1298, 0.244, 0.5609], ["O", 0.3262, 0.3396, 0.6442], ["Zr", 0.7437, 0.6509, 0.7567], ["O", 0.7462, 0.7657, 0.9752], ["O", 0.984, 0.3467, 0.9504], ["Zr", 0.0693, 0.3395, 0.8899], ["O", 0.0538, 0.8395, 0.9755], ["O", 0.4935, 0.1667, 0.4707], ["O", 0.6587, 0.0247, 0.9757], ["O", 0.2501, 0.252, 0.9771], ["O", 0.0085, 0.1162, 0.6284], ["Zr", 0.4631, 0.3154, 0.7002], ["O", 0.9041, 0.4669, 0.5635], ["O", 0.3473, 0.8646, 0.8512], ["O", 0.3438, 0.665, 0.657], ["Al", 0.4739, 0.4742, 0.8133], ["O", 0.04, 0.0151, 0.7028], ["Zr", 0.4546, 0.0518, 0.6164], ["O", 0.87, 0.8114, 0.7403], ["Al", 0.8783, 0.0932, 0.672], ["O", 0.2986, 0.2785, 0.8858], ["O", 0.0701, 0.4531, 0.6551], ["Al", 0.7815, 0.98, 0.7684], ["O", 0.4781, 0.3117, 0.78], ["Al", 0.5437, 0.1689, 0.5313], ["Zr", 0.2419, 0.7205, 0.5452], ["O", 0.4562, 0.741, 0.5687], ["O", 0.8273, 0.9422, 0.4672], ["Al", 0.0447, 0.3805, 0.5338], ["O", 0.9475, 0.9952, 0.7957], ["O", 0.1069, 0.7554, 0.6823], ["O", 0.4639, 0.4676, 0.945], ["O", 0.5365, 0.4665, 0.5927], ["Al", 0.2743, 0.73, 0.8179], ["Zr", 0.591, 0.8633, 0.8559], ["Zr", 0.7693, 0.5107, 0.8831], ["O", 0.1717, 0.4793, 0.5045], ["Al", 0.1531, 0.079, 0.536], ["O", 0.2923, 0.7828, 0.7587], ["Zr", 0.1956, 0.3063, 0.7663], ["Zr", 0.1629, 0.2222, 0.6607], ["O", 0.7433, 0.0333, 0.7114], ["O", 0.7431, 0.2469, 0.4645], ["O", 0.3458, 0.9632, 0.9751], ["O", 0.6876, 0.2494, 0.5548], ["O", 0.3044, 0.4688, 0.7361], ["O", 0.1553, 0.5502, 0.9762]]}, "definitions": "The barrier for holes is the channel's valence edge less the insulator's, and that for electrons is the insulator's conduction edge less the channel's. By our own rule, the glass's valence edge passes over one filled level for every 20 anions, which in oxides usually puts it 0.2 to 0.7 eV under the highest, and with nitrogen can put it further. Its conduction edge passes over up to as many empty levels that are spread over fewer than ten atoms.", "run_times": ["r²SCAN and HSE06 on the channel's crystal in our DFT code (8 atoms): 9 s on 16 vCPUs (AMD EPYC).", "melt, quench and vibrations of the glass with PET-MAD, 6 runs (110 atoms): 1,083 to 4,447 s each on 4 vCPUs (AMD EPYC, Intel Xeon).", "r²SCAN relaxation of the glass in our DFT code, 6 runs (110 atoms): 102 to 348 s each on 16 vCPUs (AMD EPYC, Intel Xeon).", "levels of the glass in our DFT code, once with HSE06 and twice with dielectric-dependent PBE0, 6 runs (110 atoms): 188 to 1,112 s each on 16 vCPUs (AMD EPYC, Intel Xeon).", "melt and quench of the insulator on the channel with PET-MAD, 10 runs (238 atoms): 722 to 1,669 s each on 16 vCPUs (AMD EPYC, Intel Xeon).", "r²SCAN relaxation of the stack in our DFT code, 10 runs (238 atoms): 78 to 240 s each on 16 vCPUs (AMD EPYC, Intel Xeon)."]}